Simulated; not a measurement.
{"formula": "C13H17N7O", "space_group": "P-1", "property": "refractive index and optical absorption", "method": {"name": "r²SCAN+rVV10 by independent particles, moved to HSE06's gap, without excitons, local fields, phonons or spin–orbit coupling", "program": "dft", "known_error": "In our tests on three crystals of molecules or rare-gas atoms the refractive index was 6 to 9% too high, partly because their relaxed cells are denser than the measured ones."}, "notes": ["Local fields, which are strong in a molecule or a molecular ion, would lower the index most along its bonds, and can halve the birefringence, though they hardly changed a carbonate's.", "The onsets rest on HSE06's gap, which is too narrow in such crystals, and leave out excitons, which lower a real edge and so take back much of that error, or reverse it. In our two tests, that gap lay 0.3 and 0.4 eV above the measured edge of absorption.", "Coordinates of k are in the reciprocal axes of the conventional cell.", "The remaining notes are on the crystal's structure and ground state.", "In a crystal of molecules, the gap in r²SCAN+rVV10 was typically 35 to 45% narrower than by G₀W₀ in our tests."], "values": {"refractive_index_at_long_wavelengths": 1.78, "electronic_permittivity": 3.16, "refractive_index_at_589_nm": 1.83, "refractive_index_at_589_nm_by_polarisation": {"at 23° from a": 1.52, "at 44° from b": 1.91, "at 23° from c": 2.01}, "birefringence_at_long_wavelengths": 0.428, "birefringence_at_589_nm": 0.493, "abbe_number": 20, "onset_of_direct_absorption_at_1_per_μm_eV": 4.08, "onset_above_band_gap_eV": 0.01, "onset_of_direct_absorption_at_10_per_μm_eV": 4.11, "direct_absorption_at_589_nm_per_μm": 0, "efficiency_of_an_ideal_solar_cell_0.5_μm_thick_by_direct_absorption_percent": 0.0}, "structure": {"cell": {"a": 6.77, "b": 7.897, "c": 12.873, "alpha": 94.33, "beta": 93.34, "gamma": 102.72}, "sites": [["C", "2i", 0.0136, 0.2607, 0.2956], ["C", "2i", 0.0307, 0.8052, 0.6095], ["C", "2i", 0.0792, 0.2776, 0.4821], ["C", "2i", 0.0677, 0.138, 0.9134], ["C", "2i", 0.1271, 0.2855, 0.7554], ["C", "2i", 0.1675, 0.4103, 0.2914], ["C", "2i", 0.2173, 0.4758, 0.1909], ["C", "2i", 0.2298, 0.4281, 0.4789], ["C", "2i", 0.2302, 0.4552, 0.9211], ["C", "2i", 0.2739, 0.4951, 0.384], ["C", "2i", 0.3353, 0.6451, 0.0779], ["C", "2i", 0.3827, 1.0049, 0.375], ["C", "2i", 0.3994, 0.7428, 0.9214], ["H", "2i", -0.0298, 0.2249, 0.7274], ["H", "2i", 0.0458, 0.2252, 0.5561], ["H", "2i", 0.086, 0.9218, 0.1206], ["H", "2i", 0.0703, 0.8025, 0.7763], ["H", "2i", 0.0679, 0.1578, 0.9975], ["H", "2i", 0.1512, 0.9208, 0.6076], ["H", "2i", 0.1682, 0.0515, 0.893], ["H", "2i", 0.1717, 0.4127, 0.7263], ["H", "2i", 0.2261, 0.202, 0.7283], ["H", "2i", 0.2815, 0.0504, 0.3194], ["H", "2i", 0.3129, 0.4943, 0.5504], ["H", "2i", 0.2895, 0.9181, 0.425], ["H", "2i", 0.3922, 0.6119, 0.3812], ["H", "2i", 0.4693, 0.118, 0.4249], ["H", "2i", 0.4452, 0.8253, 0.2756], ["H", "2i", 0.4421, 0.8588, 0.7864], ["H", "2i", 0.4845, 0.002, 0.0991], ["O", "2i", 0.478, 0.0766, 0.6759], ["N", "2i", 0.1375, 0.3029, 0.8691], ["N", "2i", 0.159, 0.3755, 0.1024], ["N", "2i", 0.2371, 0.4836, 0.0288], ["N", "2i", 0.325, 0.6405, 0.1806], ["N", "2i", 0.3164, 0.5869, 0.8693], ["N", "2i", 0.4182, 0.7782, 0.0261], ["N", "2i", 0.4719, 0.8741, 0.8645]], "relaxed_in": "r²SCAN+rVV10", "starting_structure": "a measured one from the Crystallography Open Database"}, "ground_state": {"method": "r²SCAN+rVV10", "program": "dft", "energy_above_hull_meV_per_atom": 176, "magnetic_order": "none"}, "notes_on_the_results": {"notes": ["Every transition is moved up by 0.81 eV, which makes the least direct gap 4.08 eV, as in HSE06. That is also its band gap.", "The transition across r²SCAN+rVV10's least direct gap, at a point near k = (−0.51, 0.35, 0.04), is weak: its Kane energy 2|p|²/m is 0.38 eV, as a mean over polarisations. The first transition at that point whose mean Kane energy is 1 eV or more lies 0.59 eV higher. But absorption is strong just above that gap, so the transition across the least direct gap doesn't describe the edge.", "Some polarisation reaches 1 per μm at 4.08 eV, and at 5.00 eV all of them do, a spread of 0.91 eV. The first polarisation lies at 20° from c and the last at 21° from a, 85° apart. In between, the strongest absorption falls back to 0.56 per μm, at 4.57 eV.", "Up to 11 eV, the mean ε₂, smoothed by 0.1 eV, has 5 peaks, of which the lowest in energy and the most prominent are 1.8 at 4.3 eV, 3.7 at 5.1 eV, 4.1 at 5.5 eV and 3.9 at 6.0 eV.", "The remaining notes are on the crystal's structure and ground state.", "Its volume ends 7% smaller than in the measured structure from which it began. The calculation leaves out thermal and zero-point expansion."]}, "run_times": {"this_property": ["HSE06 single point with band energies (76 atoms, 8 k-points, bands at 7 k-points): 22 s on 32 vCPUs (AMD EPYC).", "r²SCAN+rVV10 single point with independent-particle optics (76 atoms, 24 k-points, 281 bands, k·p interpolation between the k-points): 89 s on 16 vCPUs (Intel Xeon).", "r²SCAN+rVV10 single point with independent-particle optics (76 atoms, 24 k-points, 1 k-point for the optics, 103 empty bands): 32 s on 16 vCPUs (Intel Xeon).", "Together these used 44 vCPU-minutes."]}}